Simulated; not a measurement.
{"formula": "Th7Ir3", "space_group": "P6_3mc", "property": "surface energy and work function", "of": {"face": "(1 0 -1 1)", "terminations": ["Ir, with 3 Th at 0.28 Å and 2 Th at 0.46 Å beneath it as cut", "Th, with Th4Ir2 at 0.18 Å beneath it as cut"]}, "method": {"name": "r²SCAN on a slab", "program": "dft", "known_error": "In our r²SCAN tests, work functions were 0.2 eV too low on average and up to 0.7 (37 faces of 16 crystals), and five elements' mean surface energies within 21% of measurement; compounds' are untested."}, "notes": ["The surface stress is rough: in our test on one face of a metal, it went from 0.8 to 1.9 N/m with the mesh and the thickness.", "The cut breaks 25.9 Th–Th (3.49 to 3.89 Å) and 13.9 Th–Ir (2.88 to 3.66 Å) bonds per nm², for the two new faces together.", "The slab's two sides differ, so its energy and stress are their means, and any pair of numbers is in the order of the terminations.", "The slab is bare and stoichiometric. A learned potential (PET-OMat) chose its cut and starting positions, from which r²SCAN relaxed it, with its middle held. A reconstruction may have been missed, and no other thickness was tried.", "The values leave out spin–orbit coupling."], "values": {"mean_surface_energy_J_per_m2": 1.32, "work_function_eV": [3.17, 3.12], "mean_tensile_surface_stress_averaged_over_directions_N_per_m": 1.4, "outer_atoms_move_out_from_slab_middle_A": [{"Ir": -0.49}, {"Th": 0.0}]}, "structure": {"cell": {"a": 10.056, "c": 6.332}, "sites": [["Th", "2b", "1/3", "2/3", 0], ["Th", "6c", 0.1279, 0.8721, 0.1917], ["Th", "6c", 0.4577, 0.5423, 0.4896], ["Ir", "6c", 0.1872, 0.8128, 0.7468]], "relaxed_in": "r²SCAN", "starting_structure": "a calculated one from the Materials Project", "slab": {"atoms": 60, "thickness_A": 15.4, "surface_cell": {"a": 10.06, "b": 11.88, "gamma": 65.0}}}, "ground_state": {"method": "r²SCAN", "program": "dft", "energy_above_hull_meV_per_atom": 0, "magnetic_order": "none"}, "notes_on_the_results": {"notes": ["Another cut of this face gives 1.31 J/m², as the mean of its two sides."]}, "run_times": {"this_property": ["The learned potential PET-OMat, first guess at the structure, which DFT may not use (20 atoms): 9 s on 4 vCPUs (Intel Xeon).", "The learned potential PET-OMat, screening and relaxations of candidate slabs, 3 runs (at most 112 atoms): from 55 s (1 face) to 2.8 min (11 faces) on 16 vCPUs (AMD EPYC), summing to 4.8 min.", "r²SCAN relaxation in a fixed cell, 4 runs (cell with vacuum): from 2.0 min (40 atoms, 16 k-points, 7 steps) to 7.0 min (60 atoms, 16 k-points, 7 steps) on 16 vCPUs, summing to 16 min.", "r²SCAN single point, 7 runs: from 70 s (20 atoms, 432 k-points) to 5.6 min (60 atoms, 36 k-points, cell with vacuum) on 16 vCPUs, summing to 20 min.", "Together these used 11 vCPU-hours.", "These runs were for 4 cuts of its faces together."]}}